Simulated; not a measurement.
{"formula": "Ag5Zn2Sn", "space_group": "Immm", "property": "Mössbauer parameters", "of": {"nucleus": "119Sn"}, "method": {"name": "r²SCAN", "program": "dft", "known_error": "In our tests its isomer shifts missed 27 measured ones by 0.12 mm/s on average, and its splittings were typically a quarter off, and too large for tin(II)."}, "notes": ["The parameters are for atoms at rest. Velocities are for the γ ray of 23.87 keV. The splitting has the sign of eQVzz, for the excited level's tabulated quadrupole moment Q of −132 mb (Stone, IAEA, INDC(NDS)-0833, 2021).", "The isomer shift is against CaSnO₃ or SnO₂, from the density at the nucleus by a straight line that is fitted to the measured shifts of 27 sites. How well it ranks similar crystals hasn't been tested.", "Spin–orbit coupling is left out, which can move the gradients at and beside Sn. In our tests it moved some heavy elements' by next to nothing, and Bi's in Bi₂Se₃ by over half.", "The remaining notes are on the crystal's structure and ground state.", "r²SCAN puts grey tin, the reference for Sn, about 0.1 eV per atom too far below white tin, the metal (against the real difference in Mehl et al., arXiv:2010.07168). So a metal's formation energy can be about 0.1 eV too high for each Sn atom, as our fit to measured intermetallics also finds, with a wide scatter. That changes its energy above the hull only where elemental Sn is a competing phase."], "structure": {"cell": {"a": 2.987, "b": 8.761, "c": 10.819}, "sites": [["Ag", "2a", 0, 0, 0], ["Ag", "8l", 0, 0.2701, 0.3645], ["Zn", "4i", 0, 0, 0.2443], ["Sn", "2d", 0.5, 0, 0.5]], "relaxed_in": "r²SCAN", "starting_structure": "a calculated one from the Alexandria database"}, "values": {"sites": {"Sn": {"isomer_shift_mm_per_s": 2.55, "quadrupole_splitting_mm_per_s": -0.2, "Vzz_1e21_V_per_m2": 2.37, "asymmetry": 0.14, "Vzz_axis": "along a (towards a neighbouring Sn)"}}}, "ground_state": {"method": "r²SCAN", "program": "dft", "energy_above_hull_meV_per_atom": 72, "magnetic_order": "none"}, "notes_on_the_results": {"notes": ["By Löwdin's projections, Sn's valence shell holds 1.71 s and 3.18 p electrons, of which the p orbital along the axis of Vzz holds 0.88 electrons, and the two across it 1.15 each on average. These counts move charge from anions to cations, so they compare only between sites with like neighbours, and to about 0.03 electron. In our tests such counts followed large changes of a gradient, but not always those of about 10%. In a few test crystals an s electron was worth about +3.6 mm/s of shift, and a p electron −0.4."]}, "run_times": {"this_property": ["r²SCAN single point with electric field gradients, 2 runs (8 atoms): 13 s (1,500 k-points) and 24 s (3,000 k-points) on 16 vCPUs (AMD EPYC).", "r²SCAN single point (8 atoms, 648 k-points): 39 s on 4 vCPUs (AMD EPYC).", "Together these used 12 vCPU-minutes."]}}